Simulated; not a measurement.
{"formula": "La5Sn", "space_group": "Cmmm", "property": "orbital make-up of the electronic states", "method": {"name": "r²SCAN, with Löwdin's projections of the states", "program": "our DFT code", "known_error": "In our tests on 61 crystals, our DFT code and VASP agreed within 0.05 eV on a centre and 1 point on a share nine times in ten, but another choice of orbitals often changes a share by 10 to 60% of itself, and typically moves a centre by 0.1 eV, or by 0.3 for an early metal's d and 0.7 for a metal's p."}, "notes": ["Our DFT code projects the states on free atoms' orbitals, made orthogonal by Löwdin's method, and our own script averages over energy, so counts and shares are approximate.", "A shell's centre is the mean energy of the middle 80% of its filled states, over all its element's atoms, and its marks are the means around their 10% and 90% points. Its count includes its share of the bonds, so a formally empty shell has one too.", "Energies are from the Fermi level, and states are counted down to −12 eV, or −17 for La 5d, Sn 5s and Sn 5p. A shell may have gaps between its marks, so its centre is a mean and needn't be a level. Weight in a distant band can pull a mark far out, and the centre too.", "Densities of states are of both spins, and are converged to about 5%, except beside narrow peaks and in dips. Those at the Fermi level are averaged over about 0.1 eV, so beside a steep edge they take in its tail.", "The rest of the states lies in shells that aren't named, such as most elements' outer s, or in no orbital, as between the atoms. Most metals' empty p shells aren't projected on, so their neighbours' counts and shares take in part of that weight.", "The d shell of La is wide enough to take in part of the neighbours' states, so its weight in the filled states and at the Fermi level can be too high.", "The f shell of La is empty in the free atom, so its count is mixed in from other states, and its weight in the filled states and at the Fermi level depends much on the projection.", "These states are calculated without spin–orbit coupling, which would split Sn 5p."], "caution": "The crystal's structure or ground state is in some doubt; see the notes after the results.", "values": {"filled_shells": {"La 5d": {"electrons_per_atom": 2.3, "centre_eV": -1.03, "lower_mark_eV": -2.8, "upper_mark_eV": -0.2}, "La 4f": {"electrons_per_atom": 0.1, "centre_eV": -0.71, "lower_mark_eV": -2.0, "upper_mark_eV": -0.1}, "Sn 5s": {"electrons_per_atom": 1.4, "centre_eV": -7.07, "lower_mark_eV": -7.3, "upper_mark_eV": -6.5}, "Sn 5p": {"electrons_per_atom": 2.8, "centre_eV": -1.89, "lower_mark_eV": -2.6, "upper_mark_eV": -0.8}}, "states_at_the_fermi_level_per_eV_per_atom": 1.22, "mean_states_per_eV_per_atom_in_ranges_from_the_fermi_level": {"−1.5 to 0 eV": 1.17, "−0.3 to 0 eV": 1.23, "0 to 0.3 eV": 1.25, "0 to 1.5 eV": 1.49}, "shares_at_the_fermi_level_percent": {"La 5d": 79, "La 4f": 9, "Sn 5p": 4, "the rest": 8}, "states_at_the_fermi_level_per_eV_per_atom_of_its_element": {"La 5d": 1.16, "La 4f": 0.13, "Sn 5s": 0.027, "Sn 5p": 0.29}}, "structure": {"cell": {"a": 5.014, "b": 16.289, "c": 5.013}, "sites": [["La", "2a", 0, 0, 0], ["La", "4i", 0, 0.3452, 0], ["La", "4j", 0, 0.1606, 0.5], ["Sn", "2c", 0.5, 0, 0.5]], "relaxed_in": "r²SCAN", "starting_structure": "a calculated one from the Alexandria database"}, "ground_state": {"method": "r²SCAN", "program": "our DFT code", "energy_above_hull_meV_per_atom": 44, "magnetic_order": "ferromagnetic", "kind_of_order_is_decided_in_this_method": false}, "notes_on_the_results": {"notes": ["Within 1.5 eV of the Fermi level the density of states, per eV and atom and averaged over about 0.1 eV, is highest (1.86) at +1.20 eV. Within 1.5 eV of the Fermi level it is lowest (0.69) at −1.45 eV.", "The remaining notes are on the crystal's structure and ground state.", "The magnetic order is undecided, since the lowest states are too close to rank with confidence. DFT often gives a metal weak moments that the real one lacks, so this one's may not be real."]}, "run_times": {"this_property": ["Our DFT code, r²SCAN single point with density of states, 2 runs (6 atoms, 2,548-point k-mesh for the density of states, spin-polarised): 70 s (448 k-points) and 2.4 min (11×11×11 k-mesh) on 16 vCPUs (AMD EPYC)."]}}